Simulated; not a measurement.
{"formula": "Na3Li2Br3Cl2", "space_group": "I4/mmm", "property": "effective masses", "method": {"name": "r²SCAN+rVV10 without spin–orbit coupling or phonons, as the bare bands' conductivity masses, averaged over each edge's carriers at 300 K", "program": "The DFT code and BoltzTraP2 26.3.1", "known_error": "In our tests against HSE06 with spin–orbit coupling, r²SCAN's mean masses were 8% off for the electrons of 12 semiconductors and 13% off for the holes of nine, which were mostly too light."}, "notes": ["A carrier's mass is the harmonic mean over directions.", "The distance to the next band is the least at one k-point, among the states within 0.1 eV of the edge.", "Spin–orbit coupling splits a degenerate valence top, and can make the holes' density-of-states mass lighter.", "Values are capped at 50 mₑ. A heavier mass is only rough, and the interpolation's noise can make it far too light.", "The remaining notes are on the crystal's structure and ground state.", "The gap of a halide in r²SCAN+rVV10 is typically 25 to 35% too narrow, by our tests."], "values": {"electron_mass_mₑ": 0.39, "electron_masses_by_direction_mₑ": {"in the ab plane": 0.39, "along c": 0.41}, "electron_density_of_states_mass_mₑ": 0.39, "effective_density_of_conduction_states_at_300_K_per_cm3": 6e+18, "conduction_bottom_at": "Γ", "distance_to_the_next_conduction_band_eV": 0.75, "hole_mass_mₑ": 2.8, "hole_masses_by_direction_mₑ": {"in the ab plane": 1.9, "along c": "over 50"}, "hole_density_of_states_mass_mₑ": 8.7, "effective_density_of_valence_states_at_300_K_per_cm3": 6.5e+20, "valence_top_at": "Γ", "distance_to_the_next_valence_band_eV": 0.0}, "structure": {"cell": {"a": 4.218, "c": 26.703}, "sites": [["Na", "2a", 0, 0, 0], ["Na", "4e", 0, 0, 0.3928], ["Li", "4d", 0, 0.5, 0.25], ["Br", "2b", 0, 0, 0.5], ["Br", "4e", 0, 0, 0.1124], ["Cl", "4e", 0, 0, 0.288]], "relaxed_in": "r²SCAN+rVV10", "starting_structure": "a calculated one from the Alexandria database"}, "ground_state": {"method": "r²SCAN+rVV10", "program": "dft", "energy_above_hull_meV_per_atom": 50, "magnetic_order": "none"}, "notes_on_the_results": {"notes": ["Holes, whose edge lies at Γ: 1.88 mₑ in the ab plane and 190 along c, with a harmonic mean of 2.80. Their density-of-states mass, with all bands and valleys, is 8.72 mₑ. Two bands meet at the edge, to within 5 meV."]}, "run_times": {"this_property": ["r²SCAN+rVV10 single point with band energies, 2 runs (10 atoms, 49 k-points): 6 s (bands at 1 k-point) and 10 s (bands at 30 k-points) on 4 vCPUs (Intel Xeon).", "r²SCAN+rVV10 single point with band energies, 5 runs (10 atoms, 49 k-points): from 7 s (bands at 68 k-points) to 19 s (bands at 320 k-points) on 16 vCPUs (Intel Xeon), summing to 63 s.", "BoltzTraP2, band interpolation and Boltzmann transport (10 atoms, 7 bands, 447 irreducible k-points): 12 s on 4 vCPUs (AMD EPYC).", "Together these used 19 vCPU-minutes."]}}